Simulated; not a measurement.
{"formula": "Li4CaN2", "space_group": "I4_1/amd", "property": "band gap", "method": {"name": "HSE06, without phonons or spin–orbit coupling, but for the values that name the coupling", "program": "dft", "known_error": "In our tests on 150 semiconductors to which it gave 1 to 4 eV, HSE06 missed the measured gap by 0.3 eV on average, and was up to about 1 eV too narrow in ionic ones."}, "notes": ["Coordinates of k are in the reciprocal axes of the conventional cell."], "values": {"band_gap_eV": 2.25, "gap_type": "indirect", "valence_top_at": "zone-boundary point k = (0.5, 0, 0.5)", "conduction_bottom_at": "Γ", "least_direct_gap_eV": 2.43, "least_direct_gap_at": "Γ", "band_gap_with_spin_orbit_eV": 2.25}, "structure": {"origin_choice": 2, "cell": {"a": 3.746, "c": 25.431}, "sites": [["Li", "8e", 0, 0.25, 0.3089], ["Li", "8e", 0, 0.25, 0.7713], ["Ca", "4a", 0, 0.75, 0.125], ["N", "8e", 0, 0.25, 0.0605]], "relaxed_in": "r²SCAN", "starting_structure": "a calculated one, made by putting other elements into a structure from the Materials Project or the Crystallography Open Database and relaxing it with the learned potential PET-OMat"}, "ground_state": {"method": "r²SCAN", "program": "dft", "energy_above_hull_meV_per_atom": 0, "band_gap_eV": 1.75, "magnetic_order": "none"}, "notes_on_the_results": {"notes": ["Spin–orbit coupling doesn't change the gap in r²SCAN on this structure, and so is taken not to change HSE06's."]}, "run_times": {"this_property": ["HSE06 single point with band energies (14 atoms, 49 k-points, bands at 5 k-points): 8 s on 16 vCPUs (AMD EPYC).", "r²SCAN+SOC single point with band energies (14 atoms, 49 k-points, with a search for the band edges over many further k-points): 12 s on 16 vCPUs (Intel Xeon).", "Together these used 5.3 vCPU-minutes.", "Of these, the runs added for a study of the band edges with spin–orbit coupling (methods run: r²SCAN+SOC) used 3.2 vCPU-minutes.", "A calculation may also rest on runs that weren't added for it."]}}